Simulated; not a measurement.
{"formula": "Rb3YBi2S6", "space_group": "C2/m", "property": "refractive index and optical absorption", "method": {"name": "r²SCAN+rVV10 by independent particles, moved to HSE06's gap, without excitons, local fields, phonons or spin–orbit coupling", "program": "dft", "known_error": "In our tests on 54 crystals with direct gaps over 1.2 eV, it missed the refractive index measured below the gap by 3% on average, while Abbe numbers were about a quarter too high, and absorption near the edge was often only half the measured."}, "notes": ["If p, d or f levels of Bi form a band edge, spin–orbit coupling mixes them, which can brighten a weak or forbidden transition, though not one that parity forbids.", "The onsets share the error of HSE06's gap. In our tests on 56 compounds of Tl, Pb or Bi, HSE06 without spin–orbit coupling missed the measured gap by 0.5 eV on average, and was usually too wide.", "Coordinates of k are in the reciprocal axes of the conventional cell.", "The remaining notes are on the crystal's structure and ground state.", "Without spin–orbit coupling, the gap in r²SCAN+rVV10 of a compound of Pb, Bi or Po can be far wider than the real one, as it is in PbTe and Bi₂Te₃.", "With spin–orbit coupling a gap in r²SCAN+rVV10 is usually too narrow, so it needn't be nearer the real one than the gap without."], "caution": "Some of these results are doubtful; see the notes after them.", "structure": {"cell": {"a": 7.126, "b": 12.341, "c": 7.976, "beta": 107.34}, "sites": [["Rb", "2a", 0, 0, 0], ["Rb", "4g", 0, 0.3304, 0], ["Y", "2d", 0, 0.5, 0.5], ["Bi", "4h", 0, 0.1664, 0.5], ["S", "4i", 0.2411, 0, 0.7001], ["S", "8j", 0.2291, 0.3372, 0.6989]], "relaxed_in": "r²SCAN+rVV10", "starting_structure": "a calculated one from the Alexandria database"}, "values": {"refractive_index_at_long_wavelengths": 2.52, "electronic_permittivity": 6.33, "refractive_index_at_589_nm": 2.73, "refractive_index_at_589_nm_by_polarisation": {"perpendicular to the ab plane": 2.53, "along a": 2.82, "along b": 2.82}, "birefringence_at_long_wavelengths": 0.21, "birefringence_at_589_nm": 0.291, "abbe_number": 9.0, "onset_of_direct_absorption_at_1_per_μm_eV": 3.26, "onset_above_band_gap_eV": 0.51, "onset_of_direct_absorption_at_10_per_μm_eV": 3.35, "direct_absorption_at_589_nm_per_μm": 0, "efficiency_of_an_ideal_solar_cell_0.5_μm_thick_by_direct_absorption_percent": 2.4}, "ground_state": {"method": "r²SCAN+rVV10", "program": "dft", "energy_above_hull_meV_per_atom": 0, "magnetic_order": "none"}, "notes_on_the_results": {"notes": ["Every transition is moved up by 0.36 eV, which makes the least direct gap 2.76 eV, as in HSE06. That is also its band gap, to within 0.02 eV.", "The transition across r²SCAN+rVV10's least direct gap, at the zone-boundary point k = (0, 0, 0.5), is forbidden or nearly so: its Kane energy 2|p|²/m is under 0.01 eV. The first transition at that point whose mean Kane energy is 1 eV or more lies 0.96 eV higher.", "Direct absorption that is under 1 per μm, but can still matter in a thick piece, begins at the least direct gap of 2.76 eV.", "The polarisations' onsets lie close together: their spread, from where one reaches 1 per μm to where all do, is 0.02 eV.", "Up to 10 eV, the mean ε₂, smoothed by 0.1 eV, has peaks of 14 at 4.2 eV and 5.5 at 7.2 eV.", "Sunlight (AM1.5G) offers 3.5 mA/cm² above the band gap of 2.75 eV, of which a film 500 nm thick on a mirror, with no reflection at its front, absorbs 1.1. With only the radiative loss of a perfect absorber with that gap, a film's efficiency would be 2.4%.", "Spin–orbit coupling, which is left out, narrows the least direct gap by 0.59 eV, and may move the onsets by as much. The Abbe number would be lower, with the edge so near to blue light. A solar cell's efficiency could be far from this one."]}, "run_times": {"this_property": ["HSE06 single point with band energies (12 atoms, 30 k-points, bands at 6 k-points): 13 s on 16 vCPUs (AMD EPYC).", "r²SCAN+rVV10 single point with independent-particle optics (12 atoms, 60 k-points, 30-point k-mesh for the optics, 117 bands, k·p interpolation between the k-points): 53 s on 4 vCPUs (Intel Xeon).", "r²SCAN+rVV10 single point with independent-particle optics (12 atoms, 60 k-points, 1 k-point for the optics, 28 empty bands): 35 s on 4 vCPUs (AMD EPYC).", "Together these used 9.3 vCPU-minutes."]}}